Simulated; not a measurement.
{"series": "The ions of MoF₆₋ₙClₙ, in the gas", "what_changes": "the number of F ligands that Cl replaces, n", "about": "These values are gathered from the members' own records, and the series may have further members that aren't given here. A pair of members is compared in the methods that have both. The methods disagree on it if two put it in opposite orders, each by more than any stated margin, and it's otherwise too close to tell if one is within that margin. Signs are counted likewise. A percentage is null where the mean size is within the margin. Agreement between methods doesn't show that they're right.", "quantities": [{"quantity": "the vertical ionisation energy, in eV", "methods_and_checks": ["Single points in PySCF, in a triple-zeta basis with diffuse functions (quadruple zeta for CCSD(T)), on ωB97X-D3(BJ) structures, with a shared spin–orbit shift and, unless the value is vertical, zero-point energy. A member may never have been made. The check that follows covers only the members that are marked as within it. On 24 measured vertical ionisation energies of transition metals' compounds (d⁰ and d¹⁰ halides and oxides, metallocenes and two carbonyls), ωB97M-V is off by a mean of 0.22 eV (2.3%), which passes the limit of 5% that was set beforehand, as do its trends."], "members": [{"member": "MoF6", "note": "In the reference determinant of B2GP-PLYP-D3(BJ), MoF6⁺ at the neutral's structure is a mixture of spins (⟨S²⟩ is 0.90, against 0.75 for a pure doublet), which makes B2GP-PLYP-D3(BJ) less sure.", "ωB97M-V": 15.48, "PBE0-D3(BJ)": 14.97, "r²SCAN-D4": 14.32, "B2GP-PLYP-D3(BJ)": 15.65, "CCSD(T)": 15.49}, {"member": "MoF5Cl", "ωB97M-V": 12.82, "PBE0-D3(BJ)": 12.77, "r²SCAN-D4": 12.63, "B2GP-PLYP-D3(BJ)": 12.75, "CCSD(T)": 12.81}, {"member": "MoF4Cl2", "ωB97M-V": 12.4, "PBE0-D3(BJ)": 12.32, "r²SCAN-D4": 11.99, "B2GP-PLYP-D3(BJ)": 12.26, "CCSD(T)": 12.33}, {"member": "MoF3Cl3", "note": "In the reference determinant of B2GP-PLYP-D3(BJ), MoF3Cl3⁺ at the neutral's structure is a mixture of spins (⟨S²⟩ is 1.02, against 0.75 for a pure doublet), which makes B2GP-PLYP-D3(BJ) less sure.", "ωB97M-V": 11.74, "PBE0-D3(BJ)": 11.47, "r²SCAN-D4": 11.26, "B2GP-PLYP-D3(BJ)": 11.82, "CCSD(T)": 11.65}, {"member": "MoF2Cl4", "note": "In the reference determinant of B2GP-PLYP-D3(BJ), MoF2Cl4⁺ at the neutral's structure is a mixture of spins (⟨S²⟩ is 1.02, against 0.75 for a pure doublet), which makes B2GP-PLYP-D3(BJ) less sure.", "ωB97M-V": 11.41, "PBE0-D3(BJ)": 11.03, "r²SCAN-D4": 10.76, "B2GP-PLYP-D3(BJ)": 11.42, "CCSD(T)": 11.26}, {"member": "MoFCl5", "note": "In the reference determinant of B2GP-PLYP-D3(BJ), MoFCl5⁺ at the neutral's structure is a mixture of spins (⟨S²⟩ is 0.98, against 0.75 for a pure doublet), which makes B2GP-PLYP-D3(BJ) less sure.", "ωB97M-V": 11.27, "PBE0-D3(BJ)": 10.88, "r²SCAN-D4": 10.62, "B2GP-PLYP-D3(BJ)": 11.21, "CCSD(T)": 11.09}, {"member": "MoCl6", "note": "In the reference determinant of B2GP-PLYP-D3(BJ), MoCl6⁺ at the neutral's structure is a mixture of spins (⟨S²⟩ is 0.95, against 0.75 for a pure doublet), which makes B2GP-PLYP-D3(BJ) less sure.", "ωB97M-V": 11.15, "PBE0-D3(BJ)": 10.74, "r²SCAN-D4": 10.49, "B2GP-PLYP-D3(BJ)": 11.04, "CCSD(T)": 10.95}], "agreement": {"margin": 0.05, "all methods": {"on_each_member's_sign": {"agree": 7, "disagree": 0}, "on_each_pair's_order": {"agree": 21, "disagree": 0}}, "PBE0-D3(BJ) against ωB97M-V": {"on_each_member's_sign": {"agree": 7, "disagree": 0}, "on_each_pair's_order": {"agree": 21, "disagree": 0}, "mean_difference": -0.299, "mean_absolute_difference_as_percent_of_the_mean_size": 2.4, "mean_absolute_difference_in_changes_between_members_as_percent_of_their_mean_size": 12.6}, "r²SCAN-D4 against ωB97M-V": {"on_each_member's_sign": {"agree": 7, "disagree": 0}, "on_each_pair's_order": {"agree": 21, "disagree": 0}, "mean_difference": -0.6, "mean_absolute_difference_as_percent_of_the_mean_size": 4.9, "mean_absolute_difference_in_changes_between_members_as_percent_of_their_mean_size": 21.0}, "B2GP-PLYP-D3(BJ) against ωB97M-V": {"on_each_member's_sign": {"agree": 7, "disagree": 0}, "on_each_pair's_order": {"agree": 21, "disagree": 0}, "mean_difference": -0.0171, "mean_absolute_difference_as_percent_of_the_mean_size": 0.7, "mean_absolute_difference_in_changes_between_members_as_percent_of_their_mean_size": 8.1}, "CCSD(T) against ωB97M-V": {"on_each_member's_sign": {"agree": 7, "disagree": 0}, "on_each_pair's_order": {"agree": 21, "disagree": 0}, "mean_difference": -0.0986, "mean_absolute_difference_as_percent_of_the_mean_size": 0.8, "mean_absolute_difference_in_changes_between_members_as_percent_of_their_mean_size": 6.1}}}, {"quantity": "the adiabatic ionisation energy, in eV", "methods_and_checks": ["Single points in PySCF, in a triple-zeta basis with diffuse functions (quadruple zeta for CCSD(T)), on ωB97X-D3(BJ) structures, with a shared spin–orbit shift and, unless the value is vertical, zero-point energy. A member may never have been made. Each ion has the lowest form that any start reached. Other isomers weren't searched for, and may lie lower. The check that follows covers only the members that are marked as within it. On 23 measured adiabatic ionisation energies of transition metals' compounds (small oxides, carbonyls, Cp compounds and three monofluorides), ωB97M-V is off by a mean of 0.22 eV (2.9%), which passes the limit of 5% that was set beforehand, as do its trends."], "members": [{"member": "MoF6", "ωB97M-V": 13.52, "PBE0-D3(BJ)": 13.46, "r²SCAN-D4": 13.54, "B2GP-PLYP-D3(BJ)": 13.52, "CCSD(T)": 13.58}, {"member": "MoF5Cl", "ωB97M-V": 11.46, "PBE0-D3(BJ)": 11.5, "r²SCAN-D4": 11.54, "B2GP-PLYP-D3(BJ)": 11.5, "CCSD(T)": 11.52}, {"member": "MoF4Cl2", "ωB97M-V": 10.95, "PBE0-D3(BJ)": 11.01, "r²SCAN-D4": 11.07, "B2GP-PLYP-D3(BJ)": 10.99, "CCSD(T)": 11.0}, {"member": "MoF3Cl3", "ωB97M-V": 10.64, "PBE0-D3(BJ)": 10.58, "r²SCAN-D4": 10.59, "B2GP-PLYP-D3(BJ)": 10.72, "CCSD(T)": 10.72}, {"member": "MoF2Cl4", "ωB97M-V": 10.26, "PBE0-D3(BJ)": 10.21, "r²SCAN-D4": 10.23, "B2GP-PLYP-D3(BJ)": 10.32, "CCSD(T)": 10.33}, {"member": "MoFCl5", "ωB97M-V": 10.09, "PBE0-D3(BJ)": 10.04, "r²SCAN-D4": 10.07, "B2GP-PLYP-D3(BJ)": 10.12, "CCSD(T)": 10.15}, {"member": "MoCl6", "note": "MoCl6⁺ has 1 stretched or broken Mo–Cl bond (3.74 Å) and 1 new Cl–Cl contact at a bonding distance (1.98 Å). So this value isn't comparable with an intact ion's. ωB97M-V is 0.48 eV from CCSD(T) for this value, so the main value is unsure. CCSD(T) is unsure, since its triples move it by 0.71 eV for this value.", "ωB97M-V": 8.73, "PBE0-D3(BJ)": 9.1, "r²SCAN-D4": 9.54, "B2GP-PLYP-D3(BJ)": 9.51, "CCSD(T)": 9.21}], "agreement": {"margin": 0.05, "all methods": {"on_each_member's_sign": {"agree": 7, "disagree": 0}, "on_each_pair's_order": {"agree": 21, "disagree": 0}}, "PBE0-D3(BJ) against ωB97M-V": {"on_each_member's_sign": {"agree": 7, "disagree": 0}, "on_each_pair's_order": {"agree": 21, "disagree": 0}, "mean_difference": 0.0357, "mean_absolute_difference_as_percent_of_the_mean_size": 0.9, "mean_absolute_difference_in_changes_between_members_as_percent_of_their_mean_size": 9.1}, "r²SCAN-D4 against ωB97M-V": {"on_each_member's_sign": {"agree": 7, "disagree": 0}, "on_each_pair's_order": {"agree": 21, "disagree": 0}, "mean_difference": 0.133, "mean_absolute_difference_as_percent_of_the_mean_size": 1.5, "mean_absolute_difference_in_changes_between_members_as_percent_of_their_mean_size": 16.7}, "B2GP-PLYP-D3(BJ) against ωB97M-V": {"on_each_member's_sign": {"agree": 7, "disagree": 0}, "on_each_pair's_order": {"agree": 21, "disagree": 0}, "mean_difference": 0.147, "mean_absolute_difference_as_percent_of_the_mean_size": 1.4, "mean_absolute_difference_in_changes_between_members_as_percent_of_their_mean_size": 13.8}, "CCSD(T) against ωB97M-V": {"on_each_member's_sign": {"agree": 7, "disagree": 0}, "on_each_pair's_order": {"agree": 21, "disagree": 0}, "mean_difference": 0.123, "mean_absolute_difference_as_percent_of_the_mean_size": 1.1, "mean_absolute_difference_in_changes_between_members_as_percent_of_their_mean_size": 7.5}}}, {"quantity": "the adiabatic electron affinity, in eV", "methods_and_checks": ["Single points in PySCF, in a triple-zeta basis with diffuse functions (quadruple zeta for CCSD(T)), on ωB97X-D3(BJ) structures, with a shared spin–orbit shift and, unless the value is vertical, zero-point energy. A member may never have been made. Each ion has the lowest form that any start reached. Other isomers weren't searched for, and may lie lower. The check that follows covers only the members that are marked as within it. On 36 measured adiabatic electron affinities of transition metals' compounds (mostly oxides and carbonyls, with only two halides), ωB97M-V is off by a mean of 0.20 eV (9.8%), which passes the limit of 12% that was set beforehand, as do its trends."], "members": [{"member": "MoF6", "ωB97M-V": 4.24, "PBE0-D3(BJ)": 4.0, "r²SCAN-D4": 3.59, "B2GP-PLYP-D3(BJ)": 3.99, "CCSD(T)": 4.15}, {"member": "MoF5Cl", "note": "CCSD(T) is unsure, since its triples move it by 0.60 eV for this value.", "ωB97M-V": 4.54, "PBE0-D3(BJ)": 4.26, "r²SCAN-D4": 3.86, "B2GP-PLYP-D3(BJ)": 4.19, "CCSD(T)": 4.39}, {"member": "MoF4Cl2", "note": "CCSD(T) is unsure, since its triples move it by 0.63 eV for this value.", "ωB97M-V": 4.8, "PBE0-D3(BJ)": 4.47, "r²SCAN-D4": 4.08, "B2GP-PLYP-D3(BJ)": 4.36, "CCSD(T)": 4.59}, {"member": "MoF3Cl3", "note": "CCSD(T) is unsure, since its triples move it by 0.65 eV for this value.", "ωB97M-V": 5.03, "PBE0-D3(BJ)": 4.65, "r²SCAN-D4": 4.28, "B2GP-PLYP-D3(BJ)": 4.49, "CCSD(T)": 4.77}, {"member": "MoF2Cl4", "note": "CCSD(T) is unsure, since its triples move it by 0.66 eV for this value.", "ωB97M-V": 5.23, "PBE0-D3(BJ)": 4.82, "r²SCAN-D4": 4.47, "B2GP-PLYP-D3(BJ)": 4.62, "CCSD(T)": 4.93}, {"member": "MoFCl5", "note": "ωB97M-V lies 0.42 eV outside the other functionals' range for this value, so the main value is unsure. In smaller compounds of transition metals where it did so, CCSD(T) usually lay towards the others.", "ωB97M-V": 5.16, "PBE0-D3(BJ)": 4.74, "r²SCAN-D4": 4.41, "B2GP-PLYP-D3(BJ)": 4.49}, {"member": "MoCl6", "note": "ωB97M-V is 0.36 eV from CCSD(T) for this value, so the main value is unsure. CCSD(T) is unsure, since its triples move it by 0.65 eV for this value.", "ωB97M-V": 5.13, "PBE0-D3(BJ)": 4.72, "r²SCAN-D4": 4.42, "B2GP-PLYP-D3(BJ)": 4.42, "CCSD(T)": 4.77}], "agreement": {"margin": 0.05, "all methods": {"on_each_member's_sign": {"agree": 7, "disagree": 0}, "on_each_pair's_order": {"agree": 17, "disagree": 1, "too_close_to_tell": 3}}, "PBE0-D3(BJ) against ωB97M-V": {"on_each_member's_sign": {"agree": 7, "disagree": 0}, "on_each_pair's_order": {"agree": 20, "disagree": 0, "too_close_to_tell": 1}, "mean_difference": -0.353, "mean_absolute_difference_as_percent_of_the_mean_size": 7.2, "mean_absolute_difference_in_changes_between_members_as_percent_of_their_mean_size": 19.4}, "r²SCAN-D4 against ωB97M-V": {"on_each_member's_sign": {"agree": 7, "disagree": 0}, "on_each_pair's_order": {"agree": 19, "disagree": 0, "too_close_to_tell": 2}, "mean_difference": -0.717, "mean_absolute_difference_as_percent_of_the_mean_size": 14.7, "mean_absolute_difference_in_changes_between_members_as_percent_of_their_mean_size": 11.2}, "B2GP-PLYP-D3(BJ) against ωB97M-V": {"on_each_member's_sign": {"agree": 7, "disagree": 0}, "on_each_pair's_order": {"agree": 18, "disagree": 1, "too_close_to_tell": 2}, "mean_difference": -0.51, "mean_absolute_difference_as_percent_of_the_mean_size": 10.5, "mean_absolute_difference_in_changes_between_members_as_percent_of_their_mean_size": 48.2}, "CCSD(T) against ωB97M-V": {"on_each_member's_sign": {"agree": 6, "disagree": 0}, "on_each_pair's_order": {"agree": 14, "disagree": 0, "too_close_to_tell": 1}, "mean_difference": -0.228, "mean_absolute_difference_as_percent_of_the_mean_size": 4.7, "mean_absolute_difference_in_changes_between_members_as_percent_of_their_mean_size": 26.6}}}, {"quantity": "the peak of the total cross section for ionisation by electrons, in Å²", "methods_and_checks": ["The binary-encounter-Bethe (BEB) model, on PySCF's Hartree–Fock orbitals with its threshold moved to DFT's ionisation energy, or on G₀W₀'s levels from ωB97X-D3(BJ). Both have core potentials beyond Ne. On 1 measured peak cross section of a transition metal's compound, BEB on Hartree–Fock's levels is off by 0.30 Å² (2.0%), but that is too few to judge."], "members": [{"member": "MoF6", "BEB on Hartree–Fock's levels": 8.71, "BEB on G₀W₀'s levels": 10.8}, {"member": "MoF5Cl", "BEB on Hartree–Fock's levels": 10.3, "BEB on G₀W₀'s levels": 12.7}, {"member": "MoF4Cl2", "BEB on Hartree–Fock's levels": 12.4, "BEB on G₀W₀'s levels": 15.0}, {"member": "MoF3Cl3", "BEB on Hartree–Fock's levels": 14.1, "BEB on G₀W₀'s levels": 17.3}, {"member": "MoF2Cl4", "BEB on Hartree–Fock's levels": 16.4, "BEB on G₀W₀'s levels": 20.0}, {"member": "MoFCl5", "BEB on Hartree–Fock's levels": 18.7, "BEB on G₀W₀'s levels": 22.6}, {"member": "MoCl6", "BEB on Hartree–Fock's levels": 21.7, "BEB on G₀W₀'s levels": 25.7}], "agreement": {"BEB on G₀W₀'s levels against BEB on Hartree–Fock's levels": {"on_each_member's_sign": {"agree": 7, "disagree": 0}, "on_each_pair's_order": {"agree": 21, "disagree": 0}, "mean_difference": 3.11, "mean_absolute_difference_as_percent_of_the_mean_size": 21.3, "mean_absolute_difference_in_changes_between_members_as_percent_of_their_mean_size": 16.3}}}, {"quantity": "the mean static electronic polarisability, in Å³", "methods_and_checks": ["ωB97M-V without its VV10 term, in PySCF, with all electrons in x2c-TZVPPall and diffuse functions. The polarisability is the electronic part alone, from the dipole in small static fields. The check that follows covers only the members that are marked as within it. On 16 measured polarisabilities (of hydrides, halides, three metallocenes and OsO4), ωB97M-V is off by a mean of 0.31 Å³ (3.6%), which passes the limit of 6% that was set beforehand, as do its trends."], "members": [{"member": "MoF6", "ωB97M-V": 7.18}, {"member": "MoF5Cl", "ωB97M-V": 9.61}, {"member": "MoF4Cl2", "ωB97M-V": 12.5}, {"member": "MoF3Cl3", "ωB97M-V": 14.9}, {"member": "MoF2Cl4", "ωB97M-V": 17.6}, {"member": "MoFCl5", "ωB97M-V": 19.9}, {"member": "MoCl6", "ωB97M-V": 22.5}]}]}